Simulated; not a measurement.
{"formula": "C14H12Cl2N2", "space_group": "P2_1/c", "property": "electric field gradients and quadrupole couplings", "method": {"name": "r²SCAN+rVV10", "program": "dft", "known_error": "In our tests on 74 crystals, 83 quadrupole couplings of various elements lay typically 10% from the measured ones, and within 25% four times in five, though small ones can be far off."}, "notes": ["The gradients are for atoms at rest. Vzz is the tensor's principal value of largest size. A coupling is the size of eQVzz/h, for the isotope's tabulated quadrupole moment Q (Stone, IAEA, INDC(NDS)-0833, 2021). A site's number counts its element's sites in the structure's order.", "Our tests had no ²H, and no ¹⁴N in a molecule. Where water or a CH₃, NH₃ or NH₄ group turns, a measured coupling is an average, and can be far smaller.", "The remaining notes are on the crystal's structure and ground state.", "In a crystal of molecules, the gap in r²SCAN+rVV10 was typically 35 to 45% narrower than by G₀W₀ in our tests."], "structure": {"cell": {"a": 7.661, "b": 5.641, "c": 15.488, "beta": 116.29}, "sites": [["C", "4e", 0.115, 0.0836, 0.1765], ["C", "4e", 0.1388, 0.1805, 0.099], ["C", "4e", 0.1874, 0.197, 0.2645], ["C", "4e", 0.2452, 0.1081, 0.615], ["C", "4e", 0.2865, 0.0869, 0.7788], ["C", "4e", 0.3154, -0.0079, 0.7029], ["C", "4e", 0.3664, 0.5366, 0.3739], ["H", "4e", 0.0392, 0.5838, 0.6651], ["H", "4e", 0.1676, 0.1183, 0.3236], ["H", "4e", 0.351, 0.7286, 0.3646], ["H", "4e", 0.2948, 0.0225, 0.9173], ["H", "4e", 0.394, 0.6732, 0.2124], ["H", "4e", 0.5221, 0.4998, 0.4148], ["N", "4e", 0.065, 0.0769, 0.0077], ["Cl", "4e", 0.2896, 0.5155, 0.0243]], "relaxed_in": "r²SCAN+rVV10", "starting_structure": "a measured one from the Crystallography Open Database"}, "values": {"sites": {"C1": {"Vzz_1e21_V_per_m2": 3.21, "asymmetry": 0.24}, "C2": {"Vzz_1e21_V_per_m2": -1.74, "asymmetry": 0.6}, "C3": {"Vzz_1e21_V_per_m2": 2.66, "asymmetry": 0.15}, "C4": {"Vzz_1e21_V_per_m2": -3.58, "asymmetry": 0.57}, "C5": {"Vzz_1e21_V_per_m2": 3.45, "asymmetry": 0.14}, "C6": {"Vzz_1e21_V_per_m2": 2.26, "asymmetry": 0.26}, "C7": {"Vzz_1e21_V_per_m2": 0.85, "asymmetry": 0.55}, "H1": {"Vzz_1e21_V_per_m2": 2.88, "asymmetry": 0.04, "isotope": "2H", "quadrupole_coupling_size_MHz": 0.199, "highest_NQR_line_MHz": 0.151}, "H2": {"Vzz_1e21_V_per_m2": 2.83, "asymmetry": 0.06, "isotope": "2H", "quadrupole_coupling_size_MHz": 0.195, "highest_NQR_line_MHz": 0.15}, "H3": {"Vzz_1e21_V_per_m2": 2.8, "asymmetry": 0.04, "isotope": "2H", "quadrupole_coupling_size_MHz": 0.193, "highest_NQR_line_MHz": 0.147}, "H4": {"Vzz_1e21_V_per_m2": 2.72, "asymmetry": 0.05, "isotope": "2H", "quadrupole_coupling_size_MHz": 0.188, "highest_NQR_line_MHz": 0.143}, "H5": {"Vzz_1e21_V_per_m2": 2.84, "asymmetry": 0.08, "isotope": "2H", "quadrupole_coupling_size_MHz": 0.196, "highest_NQR_line_MHz": 0.151}, "H6": {"Vzz_1e21_V_per_m2": 2.76, "asymmetry": 0.03, "isotope": "2H", "quadrupole_coupling_size_MHz": 0.191, "highest_NQR_line_MHz": 0.144}, "N": {"Vzz_1e21_V_per_m2": -10.7, "asymmetry": 0.27, "isotope": "14N", "quadrupole_coupling_size_MHz": 5.28, "highest_NQR_line_MHz": 4.31}, "Cl": {"Vzz_1e21_V_per_m2": 35.6, "asymmetry": 0.15, "Vzz_axis": "towards a neighbouring C", "isotope": "35Cl", "quadrupole_coupling_size_MHz": 70.3, "highest_NQR_line_MHz": 35.3}}}, "ground_state": {"method": "r²SCAN+rVV10", "program": "dft", "energy_above_hull_meV_per_atom": 314, "magnetic_order": "none"}, "notes_on_the_results": {"notes": ["Among the atoms of Cl, Vzz lies along 2 different directions.", "By Löwdin's projections, Cl's p orbital along the axis of Vzz holds 1.27 electrons, and the two across it 1.93 each on average. These counts move charge from anions to cations, so they compare only between sites with like neighbours, and to about 0.03 electron. In our tests such counts followed large changes of a gradient, but not always those of about 10%.", "The remaining notes are on the crystal's structure and ground state.", "Its volume ends 8% smaller than in the measured structure from which it began. The calculation leaves out thermal and zero-point expansion."]}, "run_times": {"this_property": ["r²SCAN+rVV10 single point with electric field gradients (60 atoms, 80 k-points): 23 s on 16 vCPUs (Intel Xeon).", "r²SCAN+rVV10 single point (60 atoms, 80 k-points): 19 s on 16 vCPUs (AMD EPYC).", "Together these used 11 vCPU-minutes."]}}